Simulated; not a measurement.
{"material": "AlN with Ca on 8.33% of the cation sites and Zr on 8.33% of the cation sites, as a (0001) film at +2% biaxial strain", "series": ["AlN with 4 X on cation sites and 4 Zr on cation sites, in a cell of 48 formula units, as a film at +2% strain: the element X changes", "AlN with 4 Ca on cation sites and 4 X on cation sites, in a cell of 48 formula units, as a film at +2% strain: the element X changes", "AlN with 4 Ca on cation sites and 4 Zr on cation sites, in a cell of 48 formula units, as a film: the strain changes", "AlN with n Ca on cation sites and n Zr on cation sites, in a cell of 48 formula units, as a film at +2% strain: the number n changes"], "method": "Plane-wave PAW DFT in our DFT code, with static nuclei, in a neutral periodic cell of 48 formula units, Al40Ca4Zr4N48. Structures were searched with the learned potential PET-MAD, which also proposed the steps, and relaxed on r²SCAN+rVV10's forces at the k-point (¼, ¼, ¼). Values in r²SCAN, PBEsol and LDA are each relaxed again in that functional, on its own lattice, and HSE06's are single points on the r²SCAN+rVV10 structures. Energies, gaps and charges are taken on four k-points that include Γ, after a search for lower electronic states, which also tries spin in the main method, and in the others if the gap is narrow. A gap is between the last filled and the first empty level there, a defect's included. The smooth cutoff is centred at 570 eV, or 510 eV in HSE06. The film is a bulk cell with no surfaces, whose plane is held at this strain from the same composition's stress-free wurtzite phase (positive is tensile). Its height is free. The cations are in one fixed quasi-random arrangement. Coordinations are Hoppe's effective ones, with their weighted bond lengths. The dopants' and vacancies' sites aren't searched again in the reversed state, so it can differ in energy. Uniform reversal is a climbing elastic band on which the columns of atoms along c are held in step. The atoms are otherwise free. A barrier is its top over the starting state. That top wasn't tested for a second unstable direction, so a lower way may lie beside it. The polarisation is half the charge that a reversal moves along c, by Berry phases. Those phases, and the images' and the reversed state's energies, are at (¼, ¼, ¼). The steepest slope is the field along c at which the band's own path would run downhill throughout. Nothing is relaxed in a field, so it only estimates the intrinsic coercive field. Real films switch by nuclei and moving walls, at lower fields. The free path holds no atoms, and its barrier depends on the cell's size. It was searched with PET-MAD, on which its way between the saddles rests. The other methods have only the saddle that is highest in the main one.", "known_errors": ["The checks against measurements give mean differences, for r²SCAN+rVV10 unless another method is named. Our marks were set beforehand. A value's is in brackets, and changes between compositions or stresses have to be within 50% of their size, with 80% going the right way.", "The polarisation, against the remanent one of AlScN, AlBN, AlYN, AlGdN, GaScN and ZnMgO films: 7% off on 15 values (mark 10%); the changes are 37% off; 6 of 6 go the right way. This met our marks.", "The steepest slope of a uniform reversal's energy against its polarisation, in stress-free cells, against alloy films' coercive fields: 4.0 times as large on 9 values (mark 50%). This missed our marks. In clamped AlScN it's 6 times. Films switch by nuclei and moving walls.", "That slope's relative changes, against those of coercive fields: the changes are 39% off; 12 of 14 go the right way. This met our marks.", "Barriers have no measured values. Other dopants weren't checked, nor the effects of vacancies.", "VASP's r²SCAN+rVV10 differs by 1% on 6 barriers (of 228 meV per formula unit on average).", "In undoped crystals, on 24 barriers (of 409 meV per formula unit on average), the differences from the RPA are 3% for r²SCAN+rVV10, 4% for r²SCAN, 8% for PBEsol, 4% for LDA and 2% for HSE06.", "The free path is searched twice, the second time harder, and the lower sound one is kept. ", "Our DFT code warns that the Berry phases' mesh is coarse, but 2×2×4 k-points changed 7 polarisations by 0.2% at most.", "Another quasi-random arrangement of the dopants changed 12 uniform barriers by 4% on average, and 19 meV per formula unit at most."], "starting_state": {"r²SCAN+rVV10": {"a_A": 3.271, "c_A": 4.962, "c_over_a": 1.517, "mean_u": 0.3942, "least_and_most_buckling_of_a_column_A": [0.19, 0.63], "volume_per_cation_site_A3": 22.98, "by_element": {"Al": {"coordination": 3.9, "bond_A": 1.918, "bader_charge_e": 2.49}, "Ca": {"coordination": 4.1, "bond_A": 2.277, "bader_charge_e": 1.44}, "Zr": {"coordination": 4.1, "bond_A": 2.087, "bader_charge_e": 2.31}, "N": {"coordination": 3.7, "bond_A": 1.935, "bader_charge_e": -2.39}}, "mean_stress_in_the_plane_GPa": 6.9}, "gap_eV": {"r²SCAN+rVV10": 2.61, "HSE06": 3.44}}, "uniform_reversal": {"by the layered hexagonal structure": {"motion": "Each buckled layer flattens, and buckles the other way.", "polarisation_uC_per_cm2": {"r²SCAN+rVV10": 111.1, "r²SCAN": 111.3, "PBEsol": 109.1, "LDA": 110.0}, "steepest_slope_as_a_field_there_and_back_MV_per_cm": {"r²SCAN+rVV10": [23.3, 22.6], "r²SCAN": [23.9, 23.1], "PBEsol": [20.0, 19.2], "LDA": [20.2, 19.6]}, "r²SCAN+rVV10": {"anions'_mean_travel_against_the_cations_A": 1.042, "effective_charge_of_an_anion_over_that_travel_e": -3.06, "images": {"charge_switched_uC_per_cm2": [0.0, 7.2, 17.2, 31.1, 51.5, 79.3, 112.0, 140.6, 167.8, 189.4, 203.9, 214.3, 222.1], "largest_force_left_eV_per_A": 0.03}}, "top": {"r²SCAN+rVV10": {"a_A": 3.271, "c_A": 4.453, "c_over_a": 1.362, "mean_u": 0.5004, "least_and_most_buckling_of_a_column_A": [-0.01, 0.03], "volume_per_cation_site_A3": 20.63, "by_element": {"Al": {"coordination": 3.8, "bond_A": 1.887, "bader_charge_e": 2.51}, "Ca": {"coordination": 4.7, "bond_A": 2.192, "bader_charge_e": 1.37}, "Zr": {"coordination": 4.5, "bond_A": 2.07, "bader_charge_e": 2.31}, "N": {"coordination": 3.7, "bond_A": 1.909, "bader_charge_e": -2.4}}}, "gap_eV": {"r²SCAN+rVV10": 1.9, "HSE06": 2.63}}}}, "lowest_free_path_found": {"search": "PET-MAD relaxed 10 paths, towards 1 reversed state. The one that was kept, by its r²SCAN+rVV10 top, began as the route by the layered hexagonal structure, taken by single columns. It has 20 high summits in PET-MAD, of which r²SCAN+rVV10 refined 2.", "r²SCAN+rVV10": {"barrier_eV_per_cell": 3.0, "barrier_over_the_lowest_uniform_one": 0.26, "columns_at_the_top": {"under a fifth of the way": 4, "on their way": 2, "over four fifths of the way": 18}}, "top": {"r²SCAN+rVV10": {"a_A": 3.271, "c_A": 4.982, "c_over_a": 1.523, "mean_u": 0.5666, "least_and_most_buckling_of_a_column_A": [-0.64, 0.61], "volume_per_cation_site_A3": 23.08, "by_element": {"Al": {"coordination": 3.9, "bond_A": 1.91, "bader_charge_e": 2.49}, "Ca": {"coordination": 4.1, "bond_A": 2.274, "bader_charge_e": 1.45}, "Zr": {"coordination": 4.1, "bond_A": 2.087, "bader_charge_e": 2.31}, "N": {"coordination": 3.7, "bond_A": 1.928, "bader_charge_e": -2.39}}, "mean_stress_in_the_plane_GPa": 5.0}, "gap_eV": {"r²SCAN+rVV10": 2.74, "HSE06": 3.54}}}, "r²SCAN+rVV10_structure_at_the_top_by_the_layered_hexagonal_structure": {"cell_A": [[9.812, 0.0, 0.0], [0.0, 11.33, 0.0], [0.0, 0.0, 8.906]], "fractional_positions": {"Al": "0.0027 0.0001 0.9739; 0.1617 0.2448 0.9750; 0.9984 0.1628 0.2205; 0.1627 0.4102 0.2086; 0.9942 0.9999 0.4726; 0.1555 0.2487 0.4704; 0.9968 0.1647 0.7256; 0.1563 0.4049 0.7358; 0.0038 0.5026 0.9619; 0.1605 0.7578 0.9572; 0.0040 0.6711 0.2212; 0.1631 0.9234 0.2259; 0.9962 0.5027 0.4857; 0.1576 0.7535 0.4895; 0.9976 0.6664 0.7258; 0.1592 0.9241 0.7202; 0.3271 0.9999 0.9734; 0.4986 0.2474 0.9752; 0.3296 0.1713 0.2169; 0.5003 0.4067 0.2168; 0.5059 0.2462 0.4713; 0.3275 0.1650 0.7296; 0.3313 0.4929 0.9660; 0.4996 0.7521 0.9505; 0.4974 0.9271 0.2260; 0.5069 0.7540 0.4969; 0.5025 0.9253 0.7212; 0.8345 0.2518 0.9605; 0.6667 0.1636 0.2219; 0.6735 0.9980 0.4739; 0.8324 0.2466 0.4858; 0.6685 0.1609 0.7251; 0.8404 0.4171 0.7248; 0.6694 0.5022 0.9558; 0.8422 0.7492 0.9615; 0.8388 0.9201 0.2209; 0.6739 0.5023 0.4934; 0.8398 0.7543 0.4862; 0.6782 0.6739 0.7242; 0.8382 0.9182 0.7263", "Ca": "0.3316 0.0098 0.4741; 0.5127 0.4034 0.7300; 0.3305 0.6687 0.7256; 0.6675 0.9991 0.9736", "Zr": "0.3271 0.6682 0.2198; 0.3282 0.4817 0.4816; 0.8378 0.4136 0.2234; 0.6691 0.6738 0.2242", "N": "0.9995 0.0036 0.2232; 0.1578 0.2482 0.2142; 0.9960 0.1644 0.4758; 0.1412 0.4080 0.4688; 0.9967 0.0047 0.7241; 0.1593 0.2442 0.7320; 0.9943 0.1659 0.9713; 0.1628 0.4130 0.9754; 0.0134 0.5094 0.2209; 0.1559 0.7605 0.2200; 0.9990 0.6636 0.4776; 0.1452 0.9099 0.4704; 0.0023 0.4998 0.7276; 0.1431 0.7638 0.7277; 0.0023 0.6639 0.9703; 0.1634 0.9196 0.9772; 0.3295 0.0060 0.2132; 0.5010 0.2440 0.2211; 0.3289 0.2030 0.4686; 0.5216 0.4113 0.4618; 0.3269 0.0000 0.7358; 0.4991 0.2186 0.7254; 0.3298 0.1696 0.9786; 0.5014 0.4181 0.9849; 0.3306 0.4828 0.2220; 0.4973 0.7651 0.2250; 0.3322 0.6708 0.4690; 0.5178 0.9105 0.4752; 0.3144 0.4805 0.7191; 0.5236 0.7606 0.7237; 0.3314 0.6617 0.9772; 0.4775 0.9072 0.9728; 0.6699 0.9991 0.2352; 0.8346 0.2391 0.2275; 0.6702 0.1655 0.4710; 0.8351 0.4164 0.4786; 0.6751 0.9993 0.7120; 0.8326 0.2527 0.7202; 0.6696 0.1892 0.9764; 0.8387 0.4188 0.9704; 0.6571 0.4961 0.2208; 0.8481 0.7563 0.2274; 0.6723 0.6665 0.4772; 0.8362 0.9152 0.4728; 0.6930 0.5140 0.7286; 0.8390 0.7530 0.7209; 0.6706 0.6697 0.9712; 0.8565 0.9047 0.9750"}}, "run_times": ["one route's r²SCAN+rVV10 relaxations and elastic bands in our DFT code, with starts and steps from PET-MAD (96 atoms): 607 s on 8 vCPUs (AMD EPYC 9755).", "a search for paths with PET-MAD, and its r²SCAN+rVV10 saddles in our DFT code, 2 runs (96 atoms): 3,298 to 7,229 s each on 16 vCPUs (AMD EPYC 9755).", "r²SCAN+rVV10 single points in our DFT code, with a search for lower electronic states and Bader charges (96 atoms): 414 s on 8 vCPUs (AMD EPYC 9755).", "the phases, bands and saddle relaxed again in r²SCAN, in our DFT code, with steps from PET-MAD (96 atoms): 400 s on 8 vCPUs (AMD EPYC 9755).", "r²SCAN single points in our DFT code, with a search for lower electronic states (96 atoms): 164 s on 8 vCPUs (AMD EPYC 9755).", "the phases, bands and saddle relaxed again in PBEsol, in our DFT code, with steps from PET-MAD (96 atoms): 318 s on 8 vCPUs (AMD EPYC 9755).", "PBEsol single points in our DFT code, with a search for lower electronic states (96 atoms): 53 s on 8 vCPUs (AMD EPYC 9755).", "the phases, bands and saddle relaxed again in LDA, in our DFT code, with steps from PET-MAD (96 atoms): 405 s on 8 vCPUs (AMD EPYC 9755).", "LDA single points in our DFT code, with a search for lower electronic states (96 atoms): 43 s on 8 vCPUs (AMD EPYC 9755).", "HSE06 single points in our DFT code, with a search for lower electronic states (96 atoms): 26 s on one H100.", "r²SCAN+rVV10 single points in our DFT code, with a search for lower electronic states and Berry phases (96 atoms): 334 s on 8 vCPUs (AMD EPYC 9755).", "r²SCAN single points in our DFT code, with a search for lower electronic states and Berry phases (96 atoms): 340 s on 8 vCPUs (AMD EPYC 9755).", "PBEsol single points in our DFT code, with a search for lower electronic states and Berry phases (96 atoms): 93 s on 8 vCPUs (AMD EPYC 9755).", "LDA single points in our DFT code, with a search for lower electronic states and Berry phases (96 atoms): 98 s on 8 vCPUs (AMD EPYC 9755)."]}